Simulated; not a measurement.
{"material": "P4/mmm MnGa(101) on P4₂/mnm MnO₂(100)", "family": "metals on semiconductors and insulators", "design": {"substrate": "MnO2", "film": "MnGa", "fit": 1}, "method": "One abrupt interface between two stoichiometric slabs in vacuum, at 0 K, with the film strained to the substrate. Indices are on the axes of each space group's standard setting. Each crystal was relaxed beforehand in r²SCAN+rVV10 in VASP. The learned potential PET-MAD ranked its faces and endings, and with D3 chose the arrangement, and but for magnetic metals and some other magnets set the film's thinning and inner displacements and each slab's far face, which DFT holds as they are. r²SCAN+rVV10 in our DFT code (PAW, 480 eV, dipole correction) relaxed up to 6 Å on each side of the interface, and the same atoms of each slab alone, for up to three pairs of endings. The values are those of the pair with the highest work of separation less the cost of its two cuts, which is the potential's less what the bare slabs gain in DFT. Band edges are those of the unstrained bulk crystals in HSE06, plus any spin–orbit shift from r²SCAN in VASP, lined up by the atoms' potentials in each slab's middle, and followed to the interface along any field there.", "check_against_measurements": {"summary": "The barriers were compared with published measurements on 249 pairs, whatever face was measured and with a pair's two barriers related by its measured gap, and were 0.45 eV off for electrons and 0.53 for holes (root mean square), with the largest misses on wide gaps. Their differences between two substrates under one metal beat predicting none, though for electrons only narrowly without the gaps of over 5 eV, but those between two metals on one substrate didn't: they were 0.44 eV off against 0.38, though 70% of those measured at 0.2 eV or more had the right sign. The works were compared with those of 62 pairs, mostly from liquid drops on ceramics or glass and then raised by 28% (the median by which the solid metals' calculated surface energies exceed their liquids' measured surface tensions), and were 0.76 J/m² too high on average, most of all on nitrides, SiC and diamond, and their differences were worse than predicting none (1.04 against 0.54 J/m²). The dipole is unchecked. Where two metals' barriers were calculated to differ by 0.65 eV or more, the measured difference was typically a third of that, so a ranking of metals is the calculation's, and may not hold in real contacts. The 25 electron barriers that were calculated at 0.6 eV or less, with 1.5 eV or more for holes, were 0.5 eV too low on average. About a fifth of the library was added after this comparison: most of its magnets, ordered alloys and semimetals, every crystal of over 24 atoms, and those with Pr, Nd or a noble gas. Eleven electron barriers with those metals, seven of them Cr's, were then 0.77 eV off, or 0.43 without Cr on BN, which was 2.2 eV too low. Three more were stopped unfinished.", "properties": {"electron barrier": {"bar": "missed, with an error in a change of substrate of 0.63 eV, against a bar of 0.40 and 1.31 for predicting no change", "least_change_taken_as_resolved": "0.65 eV"}, "hole barrier": {"bar": "missed, with an error in a change of substrate of 0.80 eV, against a bar of 0.40 and 1.71 for predicting no change", "least_change_taken_as_resolved": "0.8 eV"}}, "failed": {"a barrier's change between two metals on one substrate": "an error of 0.44 eV, against a bar of 0.40 and 0.38 for predicting no change", "work of separation": "an error in a change of 1.04 J/m², against a bar of 0.45 and 0.54 for predicting no change"}}, "warnings": ["r²SCAN often makes a magnetic metal's moments too large, as it may MnGa's.", "HSE06 can miss a magnet's gap by over 1 eV. It makes those of iron(III)'s and chromium(III)'s oxides too wide, and those of manganese(II)'s compounds too narrow.", "Only one relative direction of the two magnets' spins was tried.", "Nothing tests how far the two crystals would react in time, or whether this interface could be grown. Other faces, endings or oxygen contents can give very different values."], "caution": "Some of these results are doubtful; see the notes after them.", "substrate": {"formula": "MnO2", "space_group": "P4_2/mnm", "lattice_lengths_A": [4.381, 4.381, 2.862], "face": "(100)", "cells_in_the_ending": 1, "outer_planes_before_relaxing": "O, Mn at 0.9 Å, O at 1.7 Å, O at 2.2 Å", "on_the_relaxed_bare_face": "each element's outermost atom lies at a depth of 0.0 Å for O and 0.9 Å for Mn", "space_group_note": "The group is that without the spins. The cell was relaxed in a magnetic order of lower symmetry.", "hse06_gap_eV": 1.77, "r2scan_rvv10_gap_without_spin_orbit_coupling_eV": 0.38, "spin_orbit_coupling_included": false, "bare_ionisation_energy_eV": 8.59, "bare_electron_affinity_eV": 6.82}, "film": {"formula": "MnGa", "space_group": "P4/mmm", "lattice_lengths_A": [2.766, 2.766, 3.642], "face": "(101)", "cells_in_the_ending": 1, "outer_planes_before_relaxing": "Mn₂Ga₂, Mn₂Ga₂ at 2.2 Å", "on_the_relaxed_bare_face": "each element's outermost atom lies at a depth of 0.0 Å for Ga and 0.1 Å for Mn", "note": "The lattice lengths are the unstrained crystal's, and the bare levels the strained film's.", "bare_work_function_eV": 4.68}, "fit": "1 cell of MnGa(101) on 2 of MnO₂(100), with [010] along [001], in 25.1 Å² and 84 atoms; the film is strained by +3.5% and −4.2% in the plane and +0.4% along its normal", "values": {"electron_barrier_eV": 0.17, "hole_barrier_eV": 1.6, "work_of_separation_J_per_m2": 2.53, "shortest_distance_across_A": 1.97, "interface_dipole_eV": -2.31}, "standard_errors": {"electron_barrier_eV": 0.2, "hole_barrier_eV": 0.2, "interface_dipole_eV": 0.2}, "definitions": {"electron_barrier_eV": "The substrate's conduction edge less the Fermi level.", "hole_barrier_eV": "The Fermi level less the substrate's valence edge.", "work_of_separation_J_per_m2": "The energy to part the interface into two relaxed slabs, with the film still strained.", "shortest_distance_across_A": "The shortest distance between an atom of the substrate and one of the film.", "interface_dipole_eV": "How far joining raises the film's levels against the substrate's, from where a common vacuum level puts them.", "standard_errors": "Rough allowances for tied endings, a field in a slab, charge in r²SCAN's bands or a semimetal's gap on the k-mesh. They aren't statistical, and leave out the method's own error."}, "search": ["the learned potential PET-MAD, with D3's dispersion, relaxed 32 placings, and has a work of separation of 2.73 J/m² for this one", "MnO₂ ends, before relaxing and in one cell of its face, in O, Mn at 0.9 Å, O at 1.7 Å, O at 2.2 Å", "MnGa ends, before relaxing and in one cell of its face, in Mn₂Ga₂, Mn₂Ga₂ at 2.2 Å", "MnGa's (101) is (111) on the fcc-like axes that are often used for it", "the potential has no spin, and was given Ge in place of Mn and V in place of Mn", "in the search, magnetic MnGa kept its bulk's structure throughout"], "other_endings": [], "bonding": "shortest distance across 1.97 Å (Ga–O, the film's atom first); contacts within 1.17 times their covalent radii and 0.7 Å of both atoms' shortest: Ga–O 8.0 per nm² at 1.97–1.98 Å, Mn–O 15.9 per nm² at 2.21–2.25 Å, Mn–Mn 8.0 per nm² at 2.67–2.81 Å", "magnetism": ["bulk MnO₂ is antiferromagnetic, with 2.7 µB on Mn, which came lowest from 7 collinear starts in VASP's r²SCAN before it was relaxed, by 5 meV for each magnetic atom; longer and non-collinear orders weren't tried, and the real crystal's may differ", "in our DFT code's spheres, which differ from VASP's, its magnetic atoms nearest the interface have 3.0 to 3.1 µB on Mn, against 2.4 µB on Mn at the bare face; inside the slab they have 2.4 µB on Mn", "MnO₂'s cells are counted as magnetic ones, and its slab's moments needn't cancel", "bulk MnGa is antiferromagnetic, with 3.4 µB on Mn, which came lowest from 6 collinear starts in VASP's r²SCAN before it was relaxed, by 32 meV for each magnetic atom; longer and non-collinear orders weren't tried, and the real crystal's may differ", "in our DFT code's spheres, which differ from VASP's, its magnetic atoms nearest the interface have 3.4 to 3.5 µB on Mn, against 3.8 µB on Mn at the bare face; inside the slab they have 3.4 µB on Mn", "MnGa's cells are counted as magnetic ones, and its slab's moments needn't cancel", "with spins started as in the bulk, the joined cell has 1.5 µB, and its parts 0.0"], "moments_of_the_structures_atoms_bohr_magnetons": [-0.03, -2.41, -0.03, 0.04, 2.38, 0.05, -0.04, -2.4, -0.05, 0.05, 2.4, 0.05, -0.05, -2.4, -0.05, 0.05, 2.4, 0.05, -0.05, -2.39, -0.04, 0.04, 2.41, 0.03, -0.05, -2.29, -0.01, 0.03, 3.09, 0.08, -0.03, -2.41, -0.03, 0.04, 2.38, 0.05, -0.04, -2.4, -0.05, 0.05, 2.4, 0.05, -0.05, -2.4, -0.05, 0.05, 2.4, 0.05, -0.05, -2.39, -0.04, 0.05, 2.42, 0.03, -0.05, -2.3, 0.01, 0.03, 2.97, -0.05, 3.81, 0.02, -3.81, -0.02, 3.4, -0.0, -3.41, 0.0, 3.38, -0.0, -3.39, -0.0, 3.34, 0.0, -3.36, -0.01, 3.31, -0.0, -3.37, -0.01, 3.41, 0.01, -3.48, -0.01], "structure": {"cell_A": [[2.862, 0.0, 0.0], [0.0, 8.762, 0.0], [0.0, 0.0, 48.0]], "symbols": "O Mn O O Mn O O Mn O O Mn O O Mn O O Mn O O Mn O O Mn O O Mn O O Mn O O Mn O O Mn O O Mn O O Mn O O Mn O O Mn O O Mn O O Mn O O Mn O O Mn O Mn Ga Mn Ga Mn Ga Mn Ga Mn Ga Mn Ga Mn Ga Mn Ga Mn Ga Mn Ga Mn Ga Mn Ga", "substrate_atoms": 60, "positions_from_the_learned_potential_A": [[2.86, 2.79, 6.86], [1.43, 2.26, 7.83], [0.0, 1.19, 8.6], [1.43, 3.45, 9.23], [0.0, 8.76, 10.04], [1.43, 0.85, 10.89], [2.86, 3.04, 11.4], [1.43, 2.19, 12.25], [0.0, 1.33, 13.11], [1.43, 3.52, 13.59], [0.0, 0.0, 14.44], [1.43, 0.86, 15.3], [0.0, 3.05, 15.78], [1.43, 2.19, 16.63], [0.0, 1.33, 17.49], [1.43, 3.52, 17.97], [0.0, 0.0, 18.82], [1.43, 0.86, 19.68], [0.0, 3.05, 20.16], [1.43, 2.19, 21.01], [0.0, 1.33, 21.87], [1.43, 3.52, 22.35], [0.0, 0.0, 23.2], [1.43, 0.83, 24.11], [0.0, 3.03, 24.57], [1.43, 2.18, 25.4], [0.0, 1.38, 26.33], [1.43, 3.57, 26.75], [0.0, 8.74, 27.6], [1.43, 1.71, 28.91], [2.86, 7.17, 6.86], [1.43, 6.65, 7.83], [0.0, 5.57, 8.6], [1.43, 7.84, 9.23], [0.0, 4.38, 10.04], [1.43, 5.23, 10.89], [2.86, 7.42, 11.4], [1.43, 6.57, 12.25], [0.0, 5.71, 13.11], [1.43, 7.9, 13.59], [0.0, 4.38, 14.44], [1.43, 5.24, 15.3], [0.0, 7.43, 15.78], [1.43, 6.57, 16.63], [0.0, 5.71, 17.49], [1.43, 7.9, 17.97], [0.0, 4.38, 18.82], [1.43, 5.24, 19.68], [0.0, 7.43, 20.16], [1.43, 6.57, 21.01], [0.0, 5.71, 21.87], [1.43, 7.9, 22.35], [0.0, 4.38, 23.2], [1.43, 5.21, 24.11], [0.0, 7.41, 24.57], [1.43, 6.56, 25.4], [0.0, 5.76, 26.33], [1.43, 7.95, 26.75], [0.0, 4.36, 27.6], [1.43, 6.09, 28.91], [0.0, 0.22, 41.14], [1.43, 2.41, 41.14], [0.0, 4.6, 41.14], [1.43, 6.79, 41.14], [0.0, 7.38, 38.93], [1.43, 0.81, 38.93], [0.0, 3.0, 38.93], [1.43, 5.19, 38.93], [0.0, 5.78, 36.72], [1.43, 7.97, 36.72], [0.0, 1.4, 36.72], [1.43, 3.59, 36.72], [0.0, 4.18, 34.51], [1.43, 6.37, 34.51], [0.0, 8.56, 34.51], [1.43, 1.99, 34.51], [0.0, 2.57, 32.3], [1.43, 4.76, 32.3], [0.0, 6.95, 32.3], [1.43, 0.38, 32.3], [0.0, 0.97, 30.08], [1.43, 3.16, 30.08], [0.0, 5.35, 30.08], [1.43, 7.54, 30.08]], "relaxed_positions_A": [[2.86, 2.79, 6.86], [1.43, 2.26, 7.83], [0.0, 1.19, 8.6], [1.43, 3.45, 9.23], [0.0, 8.76, 10.04], [1.43, 0.85, 10.89], [2.86, 3.04, 11.4], [1.43, 2.19, 12.25], [0.0, 1.33, 13.11], [1.43, 3.52, 13.59], [0.0, 0.0, 14.44], [1.43, 0.86, 15.3], [0.0, 3.05, 15.78], [1.43, 2.19, 16.63], [0.0, 1.33, 17.49], [1.43, 3.52, 17.97], [0.0, 0.0, 18.82], [1.43, 0.86, 19.68], [0.0, 3.05, 20.16], [1.43, 2.19, 21.01], [0.0, 1.33, 21.87], [1.43, 3.52, 22.35], [0.0, 0.0, 23.2], [1.43, 0.88, 24.05], [0.0, 3.09, 24.57], [1.43, 2.17, 25.38], [0.0, 1.33, 26.23], [1.43, 3.36, 26.88], [0.0, 8.69, 27.55], [1.43, 0.55, 28.84], [2.86, 7.17, 6.86], [1.43, 6.65, 7.83], [0.0, 5.57, 8.6], [1.43, 7.84, 9.23], [0.0, 4.38, 10.04], [1.43, 5.23, 10.89], [2.86, 7.42, 11.4], [1.43, 6.57, 12.25], [0.0, 5.71, 13.11], [1.43, 7.9, 13.59], [0.0, 4.38, 14.44], [1.43, 5.24, 15.3], [0.0, 7.43, 15.78], [1.43, 6.57, 16.63], [0.0, 5.71, 17.49], [1.43, 7.9, 17.97], [0.0, 4.38, 18.82], [1.43, 5.24, 19.68], [0.0, 7.43, 20.16], [1.43, 6.57, 21.01], [0.0, 5.71, 21.87], [1.43, 7.9, 22.35], [0.0, 4.38, 23.2], [1.43, 5.26, 24.05], [0.0, 7.47, 24.57], [1.43, 6.55, 25.38], [0.0, 5.71, 26.23], [1.43, 7.75, 26.86], [0.0, 4.32, 27.55], [1.43, 4.99, 28.79], [0.0, -0.71, 41.27], [1.43, 1.48, 41.27], [0.0, 3.67, 41.27], [1.43, 5.86, 41.27], [0.0, 6.45, 39.06], [1.43, -0.12, 39.06], [0.0, 2.07, 39.06], [1.43, 4.26, 39.06], [0.0, 4.85, 36.84], [1.43, 7.04, 36.84], [0.0, 0.47, 36.84], [1.43, 2.66, 36.84], [0.0, 3.15, 34.66], [1.43, 5.34, 34.62], [0.0, 7.52, 34.66], [1.43, 0.96, 34.63], [0.0, 1.49, 32.41], [1.43, 3.67, 32.48], [0.0, 5.85, 32.37], [1.43, -0.71, 32.51], [0.0, -0.3, 30.35], [1.43, 1.99, 30.18], [0.0, 4.08, 30.21], [1.43, 6.4, 30.17]], "largest_force_eV_per_A": 0.045}, "notes_on_the_results": {"known_limit": "Against measurements of liquid metals on crystals with a gap, this method's works of separation did worse than predicting no change. They are those of ideal, clean faces, and can be many times the measured ones, above all on diamond, SiC and nitrides. ", "warnings": ["The Fermi level has reached r²SCAN's own conduction band, whose carriers hold it back, so the barriers are less sure. The edges are read just behind the relaxed atoms.", "Real MnGa of this structure is a ferromagnet (arXiv:1309.0298), unlike this order."]}, "run_times": ["structure search with the learned potential PET-MAD and D3 (84 atoms): 162 s on 16 vCPUs (AMD EPYC).", "r²SCAN+rVV10 potentials and edges of a bulk crystal in our DFT code (6 atoms): 7 s on 16 vCPUs (AMD EPYC).", "HSE06 band edges of a bulk crystal in our DFT code (6 atoms): 12 s on 16 vCPUs (AMD EPYC).", "r²SCAN+rVV10 relaxation of a slab in our DFT code, 4 runs (24 to 84 atoms): 40 to 1,080 s each on 16 vCPUs (AMD EPYC, Intel Xeon).", "r²SCAN+rVV10 single point of a slab in our DFT code (84 atoms): 216 s on 60 vCPUs (AMD EPYC).", "r²SCAN+rVV10 single point of a slab in our DFT code, 2 runs (24 to 60 atoms): 31 to 104 s each on 16 vCPUs (AMD EPYC)."]}